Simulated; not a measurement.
{"property": "capture of carriers at a defect's level", "host": "fluorite CaF₂", "formula": "CaF2", "space_group": "Fm-3m", "defect": "La on a site of Ca", "symbol": "La_Ca", "level": "(-1/-2)", "series": ["Capture at the levels of La_Ca in fluorite CaF₂", "Capture at the (-1/-2) level of La_Ca in fluorite CaF₂, alone and with a neighbouring defect", "Capture at the (-1/-2) level of defects on a site of Ca in fluorite CaF₂", "Capture at the (-1/-2) level of La on a cation's site, in several hosts"], "method": "Every value is calculated by DFT, and not measured, in our plane-wave PAW DFT code. Each is under its method's name: the screened hybrid HSE06; DD-r²SCAN, which is r²SCAN with a share of 1/ε∞ = 0.456 of unscreened exact exchange; the middle-range hybrid HISS; or plain r²SCAN, whose gap is too narrow. The cell has 120 sites, on r²SCAN's lattice, with one mean-value k-point and smooth cutoffs centred on 510 eV (HSE06 and HISS) and 570 eV (DD-r²SCAN and r²SCAN). Each charge's start came from a search of many sites, shapes and spins in r²SCAN and HSE06, on an earlier build. HSE06 relaxed those starts. To find two states that a downhill path joins, one charge's structure is then given the other charge and relaxed. Each method relaxed both states at those spins, and followed each along the line through the minima, with closed shells kept unpolarised. Lower electronic states were searched for at both minima's structures, and not at the other points. The points take a looser SCF tolerance than the default, which moved a test's energy by under 0.2 meV. Where the carrier leaves its orbital on the defect, the difference of the two curves is extended as a straight line. Levels have Kumagai and Oba's correction (Phys. Rev. B 89, 195205), and count from that method's own band edges. The ions beyond the cell are added, as a second vibration that a point charge displaces, to the relaxation energies, Huang–Rhys factors, light, barriers and cross-sections. Cross-sections follow Alkauskas, Yan and Van de Walle (Phys. Rev. B 90, 075202), on each method's anharmonic curves. All take HSE06's electron–phonon coupling with the bands within 26 meV of the edge, uncorrected for the cell's charge, and a point charge's Sommerfeld factor at HSE06's harmonic mean mass. That analysis is by our own code. There is no spin–orbit coupling, dispersion term, vibrational entropy or narrowing of the gap by vibrations.", "lab_check": {"result": "This kind missed most of the marks that were set before it was compared with measurements. Only its levels passed. The figures are HSE06's, mostly for Si, Ge and GaN, and no gate oxide or silicon nitride was checked.", "levels": "Passed in HSE06 and DD-r²SCAN, and missed in the other two. 55 of 57 were found, and missed by 0.13 eV on average (10% of the gap), and by up to 0.67. DD-r²SCAN's missed by 0.13, HISS's by 0.18 and r²SCAN's by 0.28. Differences within a host missed by 0.14 eV, which is 90% of their mean size, though those over 0.2 eV had the right sign in 93% of pairs. The only three in oxides (Ga₂O₃ and ZnO) were all about 0.4 eV too shallow (34 to 71% of their depth). HSE06's gaps of GaN and AlN are 8% too narrow, and the other hybrids' 5 to 16% too wide. Oxides' gaps may be further off.", "relaxation_energies": "Missed. 20 were too large by 0.17 eV on average (53% of the measured mean), as an offset and not a factor, and the other hybrids' were larger still. In GaN about 0.07 eV of that comes from how the measured ones are defined. Changes within a host were good to 28%, and those over 0.1 eV had the right sign in 96% of pairs. Ten phonon energies were 37% too low, largely as they leave out the ions beyond the cell.", "light": "Missed. All 16 energies were too low, by 0.45 eV on average (17%; DD-r²SCAN's missed by 12% and HISS's by 11%) and by up to 1.3 in ZnO, though changes over 0.2 eV within a host all had the right sign. Ten widths in GaN were within 11% on average, but their order was unreliable.", "cross_sections": "Missed badly. 30 of 44 got a value. The 16 that release under three times their relaxation energy were off by a median factor of 10, and by up to 10⁵. The other 14 were off by a median factor of about 6,000, and by up to 10¹⁰ or more, nearly all too low, as were all 7 at attractive centres.", "barriers": "Missed. The cross-sections' own had a value for only 11, which missed by 0.02 eV on average, or as much as their size. Of the 16 classical barriers on the curves, 8 were under 0.1 eV, and the rest were 0.12 to 2.3 eV. So a high barrier or a small cross-section here doesn't show that the real capture is slow."}, "known_error": "A random sample, of 69 levels of 25 defects, was repeated in HSE06 in a cell about twice as large, at one k-point. In gaps over 2 eV the levels moved by 0.3% of the gap on average, the relaxation energies by 1.5% of their mean and the barriers by 5% of theirs. In narrower gaps those were 1.3%, 7% and 27%, the last mostly in a few cases. Cross-sections typically moved under twofold, but at worst by over 10⁵ (in Ge). By the later, fuller set of those repeats, about one in nine distances between the minima, and one in seven Huang–Rhys factors, moved by 10% or more. Searching 26 crossings in all coordinates changed their barriers by about 20% of their mean, and lowered 5 by over 0.1 eV. In a small cell, VASP's HSE06 repeated 172 sums of the two relaxation energies to 0.3% of their mean in the wider gaps, and to 0.5% in the narrower. In one more it ended in another electronic state, and was 55% higher. A barrier that rests on an extended curve is rough. Searching 61 defects again, with three times the random moves, found a lower state at 7 of their 183 stable charges (4%).", "definitions": "Q is the mass-weighted distance along the straight line from the higher charge's minimum (x = 0) to the lower's (x = 1). A charge's relaxation energy is its energy at the other's structure above its own minimum. Its phonon energy is from the cell's curvature along Q about that minimum, and its Huang–Rhys factor counts the phonons in its relaxation. A barrier on the curves is the least classical energy at which the two states meet, with the carrier at its band's edge. Tunnelling or a crossing off the line can make a real activation energy far lower, and a repulsive centre's field adds to it. Marcus's is (released − λ)²/4λ, for the mean relaxation energy λ, where the two are within twofold. A capture is inverted if it releases more than the final charge's relaxation energy. Light's energies are vertical ones, between the level and that band's edge. They're given where they lie in the gap and both charges keep the carrier on the defect, and don't show that it glows. A width is at half height, for a Gaussian. It takes one vibration along the line for all those in the cell, and so is narrower than they would give wherever soft and stiff ones both take part. A cross-section is for direct capture by many phonons alone, into one final structure, and is the coefficient over √(3kT/m), with the density-of-states mass. It leaves out capture through excited or hydrogen-like states, other vibrations, Auger capture and light, so a real one can be far larger. The carrier is taken to be in its band, though many oxides trap holes by themselves. A host's atom between the sites, with an empty site beside it, has sometimes just swung aside by about 1 Å, with its bonds whole. A small v is a vacancy.", "notes_with_values_in_HSE06_unless_they_name_another_method": ["Some of these results are doubtful; see the notes after them."], "band_gap_eV": {"HSE06": 9.44, "DD-r²SCAN": 12.76, "HISS": 10.6, "r²SCAN": 8.03}, "level_above_valence_band_eV": {"HSE06": 9.34, "DD-r²SCAN": 11.79, "HISS": 10.34, "r²SCAN": 8.21}, "distance_between_the_minima_u½Å": {"HSE06": 1.82, "DD-r²SCAN": 1.59, "HISS": 1.82, "r²SCAN": 1.5}, "longest_move_of_an_atom_Å": {"HSE06": 0.12, "DD-r²SCAN": 0.09, "HISS": 0.12, "r²SCAN": 0.08}, "part_of_each_relaxation_energy_from_ions_beyond_the_cell_eV": 0.56, "states": [{"charge": -1, "net_spin_μB": 0, "structure_in_HSE06": "One F lies between the sites, with 1 La at 2.40 Å, 7 F at 2.49 to 2.66 Å and 4 Ca at 2.51 to 2.78 Å. One La lies on an 8-fold site of Ca, with 8 F at 2.40 to 2.63 Å. A 4-fold site of F is empty, 2.16 Å from the F and 2.17 Å from the La. Those two atoms are 2.40 Å apart. Only an atom's twelve nearest neighbours are counted, and others may be as near as the last.", "relaxation_energy_eV": {"HSE06": 1.15, "DD-r²SCAN": 1.12, "HISS": 1.17, "r²SCAN": 1.03}, "phonon_energy_meV": {"HSE06": 38, "DD-r²SCAN": 43, "HISS": 39, "r²SCAN": 41}, "Huang_Rhys_factor": {"HSE06": 25.0, "DD-r²SCAN": 23.0, "HISS": 25.0, "r²SCAN": 21.0}}, {"charge": -2, "net_spin_μB": 1, "structure_in_HSE06": "One F lies between the sites, with 1 La at 2.39 Å, 4 Ca at 2.47 to 2.82 Å and 7 F at 2.48 to 2.70 Å. One La lies on an 8-fold site of Ca, with 8 F at 2.39 to 2.71 Å. A 4-fold site of F is empty, 2.12 Å from the F and 2.10 Å from the La. Those two atoms are 2.39 Å apart. Only an atom's twelve nearest neighbours are counted, and others may be as near as the last.", "relaxation_energy_eV": {"HSE06": 1.11, "DD-r²SCAN": 1.1, "HISS": 1.15, "r²SCAN": 0.97}, "phonon_energy_meV": {"HSE06": 38, "DD-r²SCAN": 42, "HISS": 39, "r²SCAN": 40}, "Huang_Rhys_factor": {"HSE06": 24.0, "DD-r²SCAN": 22.0, "HISS": 25.0, "r²SCAN": 20.0}}], "electron_capture": {"reaction": "La_Ca(-1) + e⁻ → La_Ca(-2)", "centre": "repulsive", "energy_released_eV": {"HSE06": 0.1, "DD-r²SCAN": 0.97, "HISS": 0.25, "r²SCAN": -0.18}, "barrier_on_the_curves_eV": {"DD-r²SCAN": 0.0}, "Marcus's_barrier_eV": {"HSE06": 0.23, "DD-r²SCAN": 0.0, "HISS": 0.18, "r²SCAN": 0.35}, "absorbed_light_that_frees_the_carrier_eV": {"HSE06": 1.25, "DD-r²SCAN": 2.09, "HISS": 1.43, "r²SCAN": 0.85}, "direct_multiphonon_cross_section_at_300_K_cm²": {"HSE06": 1.3e-24, "DD-r²SCAN": 8.4e-21, "HISS": 1.3e-23, "r²SCAN": "under 1e-24"}, "its_range_among_the_hybrids_in_decades": 3.8, "in_HSE06": {"coupling_eV_per_u½Å": 0.0019, "coupling_taken_at": "La_Ca(-2)", "Sommerfeld_factor_at_300_K": 0.00079, "coefficient_at_300_K_cm³_per_s": 2.1e-17, "cross_section_cm²": {"150 K": "under 1e-24", "450 K": 3.3e-23}}}, "hole_capture": {"reaction": "La_Ca(-2) + h⁺ → La_Ca(-1)", "centre": "attractive", "energy_released_eV": {"HSE06": 9.34, "DD-r²SCAN": 11.79, "HISS": 10.34, "r²SCAN": 8.21}, "barrier_on_the_curves_eV": {"HSE06": "over 2.5", "DD-r²SCAN": "over 2.5", "HISS": "over 2.5", "r²SCAN": "over 2.5"}, "Marcus's_barrier_eV": {"HSE06": "over 2.5", "DD-r²SCAN": "over 2.5", "HISS": "over 2.5", "r²SCAN": "over 2.5"}, "emitted_light_eV": {"HSE06": 8.19, "DD-r²SCAN": 10.67, "HISS": 9.17, "r²SCAN": 7.18}, "its_width_at_0_K_eV": {"HSE06": 0.56, "DD-r²SCAN": 0.56, "HISS": 0.56, "r²SCAN": 0.54}, "doubts_on_the_cross_section": "In HSE06 the capture releases over three times its relaxation energy, where one vibration gives far too little, and other routes usually take over. An attractive centre often captures much faster through its hydrogen-like states.", "direct_multiphonon_cross_section_at_300_K_cm²": {"HSE06": "under 1e-24", "DD-r²SCAN": "under 1e-24", "HISS": "under 1e-24", "r²SCAN": "under 1e-24"}, "in_HSE06": {"coupling_eV_per_u½Å": 0.017, "coupling_taken_at": "La_Ca(-1)", "Sommerfeld_factor_at_300_K": 62.0}}, "agreement_between_methods": {"the_level_lies": {"in the gap's upper half": "HSE06, DD-r²SCAN and HISS", "outside the gap": "r²SCAN"}, "the_lower_barrier_on_the_curves_is": {"the electron's": "HSE06, DD-r²SCAN, HISS and r²SCAN"}, "the_electron's_capture_is": {"not inverted": "HSE06, DD-r²SCAN, HISS and r²SCAN"}, "the_hole's_capture_is": {"inverted": "HSE06, DD-r²SCAN, HISS and r²SCAN"}, "range_of_λ_among_the_hybrids_as_percent_of_its_mean": 4}, "atoms_in_HSE06": {"orbital_that_takes_the_carrier": "By Löwdin's projections at x = 0.5 and one k-point, which can make like atoms differ, it has 67% on La1 (mostly d), 6% on Ca3 (mostly d), 6% on Ca1 (mostly d) and 6% on Ca2 (mostly d), and 0% on the half of the atoms that is furthest from the defect.", "bonds_and_near_distances_that_change_most_Å_from_-1_to_-2": ["F3–La1 2.424 → 2.523", "F2–La1 2.420 → 2.517", "F5–La1 2.477 → 2.566", "Ca4–F2 2.330 → 2.247", "Ca5–F3 2.329 → 2.247", "F11–Ca3 2.434 → 2.515"], "columns": "atom | place at x = 0, in Å from the defect's middle | move to x = 1, in Å | moments at x = 0 and 1, in μB | Bader charges likewise", "nearest_atoms": ["La1 | -0.44 -1.20 -0.44 | 0.05 0.01 0.06 | 0.00 0.53 | 1.33 0.82", "F1 | -0.41 1.21 -0.41 | 0.03 0.00 0.03 | 0.00 -0.01 | -0.85 -0.85", "Ca1 | 2.10 1.34 -0.45 | -0.01 -0.06 0.00 | 0.00 0.02 | 1.61 1.56", "Ca2 | -0.45 1.34 2.10 | 0.00 -0.06 -0.01 | 0.00 0.02 | 1.61 1.56", "Ca3 | 2.19 -1.31 2.19 | -0.06 0.01 -0.06 | 0.00 0.09 | 1.57 1.52", "F2 | 0.93 -0.06 -2.08 | -0.01 0.08 -0.09 | 0.00 0.03 | -0.85 -0.86", "F3 | -2.08 -0.06 0.94 | -0.09 0.08 0.00 | 0.00 0.03 | -0.85 -0.86", "F4 | 0.84 -2.88 0.84 | 0.02 -0.09 0.02 | 0.00 0.04 | -0.87 -0.87", "F5 | -1.99 -0.03 -1.98 | -0.01 0.04 0.00 | 0.00 0.01 | -0.85 -0.85", "F6 | -1.89 -2.73 0.87 | -0.04 -0.05 0.01 | 0.00 0.02 | -0.85 -0.86", "F7 | 0.87 -2.74 -1.88 | 0.01 -0.05 -0.04 | 0.00 0.02 | -0.85 -0.86", "F8 | 0.92 2.86 0.92 | 0.00 0.02 -0.01 | 0.00 -0.01 | -0.86 -0.86", "F9 | 0.90 2.78 -1.95 | -0.01 0.02 -0.01 | 0.00 0.00 | -0.85 -0.85", "F10 | -1.95 2.79 0.90 | -0.01 0.02 -0.02 | 0.00 0.00 | -0.85 -0.85", "Ca4 | -0.51 1.39 -3.19 | -0.01 0.00 -0.01 | 0.00 0.00 | 1.71 1.71", "Ca5 | -3.19 1.39 -0.51 | -0.01 0.00 -0.01 | 0.00 0.00 | 1.71 1.71", "F11 | 3.58 -2.74 3.59 | 0.00 0.00 0.00 | 0.00 0.00 | -0.86 -0.86"]}, "curves_in_HSE06": {"columns": "x | Q in u½Å | the cell's energy in eV above its own minimum, of La_Ca(-1) | of La_Ca(-2). Brackets mark a point that the curve leaves out, as one charge's electrons are changing their state there or before it, and a dash one that wasn't obtained.", "points": ["-2.20 | -4.01 | 2.573 | –", "-1.58 | -2.89 | 1.386 | –", "-1.02 | -1.87 | 0.594 | –", "-0.49 | -0.90 | 0.138 | (1.123)", "0.00 | 0.00 | 0.000 | 0.549", "0.25 | 0.46 | 0.036 | 0.312", "0.50 | 0.91 | 0.145 | 0.140", "0.75 | 1.37 | 0.327 | 0.035", "1.00 | 1.82 | 0.583 | 0.000", "1.50 | 2.74 | 1.314 | 0.142", "2.03 | 3.70 | 2.403 | 0.602", "2.56 | 4.67 | 3.849 | 1.401", "3.13 | 5.70 | 5.737 | 2.600"]}, "host_crystal": {"primitive_cell_Å": ["2.7193 -2.7193 0.0000", "-2.7193 0.0000 -2.7193", "2.7193 2.7193 0.0000"], "supercell_matrix": [[-4, -3, -1], [-2, 2, 1], [-2, -3, -4]], "nearest_image_Å": 12.8, "means_over_directions_in_r²SCAN": {"optical_permittivity": 2.19, "static_permittivity": 7.24, "mean_longitudinal_optical_phonon_meV": 59}, "masses_of_one_band_and_valley_in_HSE06": {"electron": {"density_of_states": 0.55, "harmonic_mean": 0.55}, "hole": {"density_of_states": 3.4, "harmonic_mean": 1.9}}}, "notes_on_the_results": {"notes_with_values_in_HSE06_unless_they_name_another_method": ["At the other charge's structure La_Ca(-1) has a lower electronic state than the one whose values are given: by 0.09 eV in HSE06 (net spin 0 μB) and 0.10 eV in HISS (net spin 0 μB).", "In r²SCAN the level lies outside the gap, so one of the two charges would give up its carrier to a band."]}, "run_times": ["HSE06 relaxation and search for lower electronic states in our DFT code, 3 runs (120 atoms): 28 to 47 s each on one H100.", "HSE06 in our DFT code: both charges' relaxations, the points of both curves, and the searches for lower electronic states (120 atoms): 207 s on one H100.", "HSE06 relaxation of the perfect supercell, and band edges in the primitive cell, in our DFT code (120 atoms): 10 s on one H100.", "HSE06 electron–phonon couplings with the band edges in our DFT code (120 atoms): 141 s on one H100.", "DD-r²SCAN in our DFT code: both charges' relaxations, the points of both curves, and the searches for lower electronic states (120 atoms): 387 s on one H100.", "DD-r²SCAN relaxation of the perfect supercell, and band edges in the primitive cell, in our DFT code (120 atoms): 18 s on one H100.", "HISS in our DFT code: both charges' relaxations, the points of both curves, and the searches for lower electronic states (120 atoms): 270 s on one H100.", "HISS relaxation of the perfect supercell, and band edges in the primitive cell, in our DFT code (120 atoms): 21 s on one H100.", "r²SCAN in our DFT code: both charges' relaxations, the points of both curves, and the searches for lower electronic states (120 atoms): 1,018 s on 32 vCPUs (Intel Xeon 6975P-C).", "r²SCAN relaxation of the perfect supercell, and band edges in the primitive cell, in our DFT code (120 atoms): 43 s on 32 vCPUs (Intel Xeon)."]}